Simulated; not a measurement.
{"material": "amorphous SiO₂/largely crystalline HfO₂ with an oxide layer of B", "family": "dipole layers between amorphous silica and largely crystalline hafnia", "design": {"dopant": "B", "codopant": null, "share": 50}, "added_cations_1e14_per_cm2": {"B": 7.26}, "method": "Learned potentials made this structure. NEP89 quenched the two films, and PET-MAD relaxed them, and then, with every mass set to 25 u, melted the middle of the stack at 5000 K, held it at 3200 K for 4.5 ps, cooled it to 1400 K in 9 ps and then to 100 K, and relaxed it. r²SCAN at 500 eV (PAW, Γ point, dipole correction) then relaxed it for up to 12 steps, towards 0.12 eV/Å. Atoms tagged 0 stayed where the potentials put them, and those tagged 2 moved as one body. A threshold shift is the vacuum step of a blank, which is the same stack with a layer of HfO₂, less this stack's.", "check_against_measurements": "This method missed its check: for six elements, differences between mean shifts were 0.32 V off, where 0.25 was allowed and predicting no change gives 0.44. That supports a large change's direction, and not its size. The other quantities are unchecked. No measured shift was compared for B.", "limits": "There is no silicon channel, gate metal or fixed charge, and the layer was put at the interface by hand. The potentials have no explicit long-range electrostatics. PET-MAD's energies favour large dipoles more than r²SCAN's do, so it probably exaggerates differences between layers. The slab's free faces can set its gap.", "note": "This is one small glass. Its step scatters by about 0.8 V from glass to glass, so only the mean of many is a prediction. A state's shares are as the DFT code divides it among the atoms, and another division would give other shares.", "caution": "Some of these results are doubtful; see the notes after them.", "zero_of_the_shifts": "The blank only adds HfO₂ to HfO₂, which should shift nothing, yet its vacuum step lies 0.26 ± 0.05 V from that of the stack with no layer, for an unknown cause. So the zero of these shifts is unsure by about that much, and those from the blank were mostly more negative than the measured ones. This layer's mean shift is negative from the blank and positive from the stack with no layer, so the calculation doesn't show which way it moves a threshold.", "threshold_shift_of_all_cells_V": {"mean": -0.07, "standard_error": 0.08, "cells": 127, "mean_from_the_stack_with_no_layer": 0.189}, "r2SCAN": {"vacuum_step_hafnia_less_silica_eV": -0.963, "slab_gap_eV": 4.272, "highest_filled_state_shares": {"O": 0.95, "Si": 0.0, "Hf": 0.05, "B": 0.0}, "lowest_empty_state_shares": {"O": 0.39, "Si": 0.0, "Hf": 0.61, "B": 0.0}, "threshold_shift_V": 0.012, "largest_force_left_eV_per_angstrom": 0.045, "dopants": {"B": {"effective_coordination_number": 2.85, "oxygen_bond_angstrom": 1.358, "share_of_its_oxygens_on_Si": 0.1, "share_of_its_oxygens_on_Hf": 0.8}}, "Si_O_Si_bridges": 46, "oxygens_on_one_Si": 4, "O_O_bonds": 0}, "structure_from_the_learned_potentials": {"cell_angstrom": [10.5, 10.5, 29.0], "elements": "O O O O Si O O Si O O O Si O O Si O O Si O O O O O O O O O O Si O Si O Si O O Si O Si O O O O Si O Si O O Si O O Si Si Si O O Si O O O O O Si Si O Si Si O Si Si Si O O O O O O O O O O Hf Hf Hf Hf Hf O Hf O O Hf Hf O O O O O O O O Hf O O O Hf Hf O Hf O O Hf Hf O Hf O O Hf O O O O O O Hf O O Hf Hf Hf O O Hf Hf Hf O Hf O O O O O O O O O O B O O O O O B O O B B B O O O O B B B", "tags": "01000010101100001000110010110110011101110110101010101000111111100011011021212121222121112212122222112212122111122221211112211211211122221111122111111111111111111111", "positions_angstrom": [[1.927, 1.31, 7.841], [7.94, 8.567, 12.248], [3.949, 4.829, 6.07], [0.362, 1.265, 5.72], [1.901, 1.433, 6.208], [4.692, 8.739, 5.586], [6.555, 6.356, 12.416], [2.369, 4.428, 6.2], [0.977, 1.434, 12.629], [0.579, 6.617, 7.644], [3.726, 8.613, 12.206], [5.449, 5.378, 11.737], [9.398, 4.539, 7.421], [5.057, 4.369, 8.27], [8.849, 8.543, 6.265], [2.846, 0.21, 5.694], [0.9, 9.339, 12.109], [0.757, 1.27, 8.957], [10.086, 7.746, 5.544], [2.122, 8.178, 6.065], [10.295, 10.2, 14.362], [1.334, 6.018, 12.25], [7.41, 8.107, 5.632], [7.438, 3.297, 8.646], [5.51, 2.425, 10.083], [5.612, 6.641, 6.879], [4.849, 7.976, 9.786], [2.268, 7.97, 10.249], [5.364, 5.053, 6.84], [10.48, 3.85, 12.016], [3.879, 2.867, 12.605], [6.166, 9.104, 7.704], [8.04, 3.655, 7.169], [2.568, 3.306, 11.791], [0.139, 5.243, 9.803], [8.753, 8.297, 9.411], [9.86, 1.13, 8.153], [0.112, 0.056, 12.86], [4.354, 1.42, 12.049], [0.795, 2.41, 10.067], [2.357, 2.89, 5.646], [8.124, 9.722, 9.884], [7.879, 7.017, 11.708], [6.804, 4.389, 6.358], [1.054, 2.706, 11.646], [1.598, 4.3, 7.655], [1.059, 10.353, 9.71], [5.981, 8.136, 6.396], [6.698, 0.464, 11.675], [1.528, 5.65, 5.445], [5.42, 1.04, 10.885], [9.491, 1.085, 6.566], [6.066, 3.719, 9.352], [8.904, 10.156, 6.114], [3.611, 9.394, 7.892], [0.962, 7.053, 6.126], [4.993, 4.099, 12.681], [10.211, 8.136, 10.089], [7.813, 7.143, 10.073], [9.248, 0.358, 12.01], [6.289, 4.812, 10.495], [7.996, 10.021, 11.483], [3.711, 7.664, 10.907], [8.875, 8.168, 7.84], [4.966, 9.235, 8.783], [0.256, 5.11, 8.159], [4.086, 6.146, 11.336], [0.049, 5.385, 11.457], [3.306, 9.262, 6.292], [1.019, 8.972, 10.539], [4.986, 0.008, 9.753], [8.444, 2.309, 6.346], [2.529, 6.543, 23.493], [0.578, 9.201, 16.768], [2.525, 1.294, 23.496], [5.274, 5.198, 19.675], [6.027, 8.983, 23.552], [9.599, 0.337, 19.924], [4.274, 1.333, 21.542], [1.581, 1.434, 15.731], [9.527, 5.172, 22.022], [4.277, 2.586, 23.126], [0.778, 7.835, 23.123], [0.975, 5.73, 19.148], [7.776, 7.836, 23.123], [5.995, 0.22, 19.893], [9.743, 0.13, 16.273], [9.196, 6.12, 11.993], [7.776, 1.336, 21.541], [0.777, 2.585, 23.124], [0.393, 1.934, 19.51], [2.528, 8.984, 23.555], [2.782, 3.934, 16.477], [0.778, 4.057, 21.735], [0.773, 1.334, 21.54], [2.527, 3.735, 23.553], [9.526, 6.54, 23.494], [7.774, 6.585, 21.539], [3.184, 9.821, 14.205], [0.99, 3.084, 16.64], [6.025, 6.542, 23.493], [9.527, 3.731, 23.547], [2.816, 4.891, 19.922], [2.529, 10.422, 22.027], [0.029, 7.544, 15.964], [6.027, 1.293, 23.496], [6.027, 5.172, 22.022], [6.647, 9.624, 15.722], [4.357, 0.8, 17.1], [5.992, 4.145, 17.942], [4.156, 1.068, 19.098], [7.776, 9.309, 21.736], [6.027, 10.422, 22.026], [9.528, 8.98, 23.547], [6.028, 3.734, 23.55], [3.408, 0.925, 15.331], [4.275, 6.583, 21.536], [4.371, 3.223, 19.016], [4.994, 7.754, 18.085], [8.011, 0.183, 17.597], [7.841, 4.688, 18.335], [4.277, 4.056, 21.736], [4.276, 7.834, 23.124], [8.39, 1.513, 15.42], [6.691, 7.364, 16.447], [7.777, 2.586, 23.124], [6.738, 1.332, 16.296], [7.78, 1.063, 19.377], [4.277, 9.307, 21.737], [2.204, 7.318, 19.234], [4.109, 4.501, 15.262], [3.89, 7.965, 19.714], [9.528, 10.422, 22.024], [0.781, 9.308, 21.737], [2.527, 5.171, 22.023], [7.776, 4.058, 21.734], [5.707, 3.323, 16.041], [8.995, 6.061, 15.185], [3.614, 2.683, 14.204], [3.295, 9.825, 19.636], [9.578, 5.225, 19.86], [9.527, 1.29, 23.496], [0.776, 6.583, 21.539], [8.94, 2.934, 19.557], [1.121, 7.0, 14.421], [7.377, 8.476, 16.101], [5.491, 0.723, 14.647], [6.633, 2.253, 18.176], [5.346, 8.942, 13.846], [0.826, 3.773, 18.53], [0.439, 6.213, 17.347], [8.767, 4.27, 19.232], [2.966, 5.593, 14.031], [10.199, 3.864, 15.288], [5.825, 9.902, 14.656], [5.536, 7.014, 17.103], [4.104, 4.399, 19.708], [5.046, 5.745, 16.755], [8.704, 8.596, 16.033], [2.272, 1.599, 19.266], [10.392, 1.584, 17.576], [9.536, 4.944, 15.218], [4.038, 9.128, 13.411], [1.806, 6.2, 13.566]]}, "structure_after_r2SCAN": {"cell_angstrom": [10.5, 10.5, 29.0], "elements": "O O O O Si O O Si O O O Si O O Si O O Si O O O O O O O O O O Si O Si O Si O O Si O Si O O O O Si O Si O O Si O O Si Si Si O O Si O O O O O Si Si O Si Si O Si Si Si O O O O O O O O O O Hf Hf Hf Hf Hf O Hf O O Hf Hf O O O O O O O O Hf O O O Hf Hf O Hf O O Hf Hf O Hf O O Hf O O O O O O Hf O O Hf Hf Hf O O Hf Hf Hf O Hf O O O O O O O O O O B O O O O O B O O B B B O O O O B B B", "tags": "01000010101100001000110010110110011101110110101010101000111111100011011021212121222121112212122222112212122111122221211112211211211122221111122111111111111111111111", "positions_angstrom": [[1.927, 1.31, 7.841], [7.905, 8.585, 12.226], [3.949, 4.829, 6.07], [0.362, 1.265, 5.72], [1.901, 1.433, 6.208], [4.692, 8.739, 5.586], [6.482, 6.4, 12.392], [2.369, 4.428, 6.2], [0.935, 1.449, 12.592], [0.579, 6.617, 7.644], [3.663, 8.603, 12.202], [5.403, 5.401, 11.702], [9.398, 4.539, 7.421], [5.057, 4.369, 8.27], [8.849, 8.543, 6.265], [2.846, 0.21, 5.694], [0.855, 9.353, 12.097], [0.757, 1.27, 8.957], [10.086, 7.746, 5.544], [2.122, 8.178, 6.065], [10.17, 10.21, 14.305], [1.244, 6.1, 12.212], [7.41, 8.107, 5.632], [7.438, 3.297, 8.646], [5.51, 2.437, 10.086], [5.612, 6.641, 6.879], [4.832, 7.993, 9.798], [2.233, 7.985, 10.222], [5.364, 5.053, 6.84], [10.454, 3.876, 12.008], [3.826, 2.897, 12.568], [6.166, 9.104, 7.704], [8.04, 3.655, 7.169], [2.527, 3.338, 11.738], [0.112, 5.254, 9.79], [8.714, 8.316, 9.406], [9.86, 1.13, 8.153], [0.056, 0.077, 12.818], [4.297, 1.446, 12.02], [0.762, 2.43, 10.043], [2.357, 2.89, 5.646], [8.061, 9.737, 9.859], [7.821, 7.035, 11.688], [6.804, 4.389, 6.358], [1.017, 2.73, 11.619], [1.598, 4.3, 7.655], [1.058, 10.362, 9.71], [5.981, 8.136, 6.396], [6.644, 0.462, 11.689], [1.528, 5.65, 5.445], [5.384, 1.055, 10.879], [9.491, 1.085, 6.566], [6.069, 3.726, 9.353], [8.904, 10.156, 6.114], [3.611, 9.394, 7.892], [0.962, 7.053, 6.126], [4.944, 4.122, 12.642], [10.166, 8.162, 10.091], [7.763, 7.164, 10.052], [9.213, 0.384, 11.936], [6.278, 4.832, 10.484], [7.949, 10.038, 11.458], [3.668, 7.674, 10.893], [8.875, 8.168, 7.84], [4.966, 9.235, 8.783], [0.256, 5.11, 8.159], [4.035, 6.143, 11.28], [-0.008, 5.405, 11.436], [3.306, 9.262, 6.292], [0.986, 8.981, 10.532], [4.97, 0.023, 9.737], [8.444, 2.309, 6.346], [2.332, 6.697, 23.41], [0.549, 9.418, 16.703], [2.328, 1.448, 23.413], [5.085, 5.349, 19.583], [5.83, 9.137, 23.469], [9.423, 0.508, 19.844], [4.077, 1.487, 21.459], [1.364, 1.62, 15.584], [9.331, 5.326, 21.939], [4.08, 2.741, 23.043], [0.581, 7.989, 23.04], [0.799, 5.905, 19.06], [7.579, 7.99, 23.04], [5.821, 0.365, 19.815], [9.647, 0.293, 16.217], [9.114, 6.102, 11.956], [7.579, 1.49, 21.458], [0.58, 2.739, 23.041], [0.234, 2.112, 19.443], [2.331, 9.138, 23.472], [2.633, 4.079, 16.358], [0.582, 4.211, 21.652], [0.576, 1.489, 21.457], [2.33, 3.889, 23.47], [9.329, 6.694, 23.411], [7.577, 6.74, 21.456], [2.996, 9.887, 14.132], [0.823, 3.275, 16.537], [5.828, 6.696, 23.41], [9.33, 3.885, 23.464], [2.624, 5.026, 19.834], [2.332, 10.576, 21.944], [-0.014, 7.778, 15.865], [5.83, 1.448, 23.413], [5.83, 5.326, 21.94], [6.617, 9.765, 15.635], [4.109, 0.958, 17.024], [5.826, 4.283, 17.85], [3.989, 1.22, 19.02], [7.58, 9.463, 21.653], [5.83, 10.576, 21.943], [9.331, 9.134, 23.464], [5.831, 3.888, 23.467], [3.185, 1.002, 15.265], [4.078, 6.738, 21.454], [4.177, 3.389, 18.89], [4.83, 7.882, 17.968], [7.898, 0.395, 17.508], [7.663, 4.834, 18.246], [4.08, 4.211, 21.653], [4.08, 7.988, 23.041], [8.294, 1.679, 15.322], [6.608, 7.521, 16.42], [7.58, 2.741, 23.041], [6.635, 1.502, 16.188], [7.606, 1.227, 19.301], [4.08, 9.461, 21.654], [2.066, 7.459, 19.182], [4.003, 4.604, 15.171], [3.757, 8.107, 19.618], [9.332, 10.576, 21.941], [0.584, 9.462, 21.654], [2.33, 5.326, 21.94], [7.58, 4.212, 21.652], [5.613, 3.456, 15.937], [8.939, 6.356, 14.972], [3.506, 2.752, 14.157], [3.166, 9.955, 19.499], [9.4, 5.385, 19.769], [9.33, 1.444, 23.413], [0.579, 6.737, 21.456], [8.767, 3.096, 19.473], [1.114, 7.142, 14.369], [7.309, 8.624, 16.085], [5.298, 0.783, 14.64], [6.431, 2.388, 18.099], [5.162, 8.965, 13.938], [0.658, 3.951, 18.427], [0.304, 6.431, 17.254], [8.594, 4.43, 19.144], [2.926, 5.714, 13.923], [10.035, 4.111, 15.219], [5.666, 9.973, 14.668], [5.418, 7.154, 17.004], [3.909, 4.558, 19.587], [4.942, 5.887, 16.62], [8.642, 8.757, 16.11], [2.115, 1.753, 19.286], [10.298, 1.748, 17.508], [9.434, 5.22, 15.074], [3.884, 9.155, 13.417], [1.754, 6.322, 13.506]]}, "notes_on_the_results": {"known_limit": "The melt's height was fixed by an assumed volume for each oxide, mostly near its crystal's, so the added thickness largely repeats that input, and says little about which volumes suit a glass. Also, the blank's own HfO₂ opens about two Si–O–Si bridges a cell, and leaves about four more oxygens on one Si, so a gain in bridges against the blank needn't mean that a layer makes any. "}, "run_times": ["melt and quench of 2 cells with the learned potential PET-MAD, 64 runs (164 atoms): 2,351 to 4,803 s each on 4 vCPUs (AMD EPYC, Intel Xeon).", "r²SCAN relaxation, 128 runs (164 atoms): 96 to 655 s each on 16 vCPUs (AMD EPYC, Intel Xeon).", "HSE06 single point, 4 runs (164 atoms): 414 to 902 s each on 16 vCPUs (AMD EPYC, Intel Xeon)."]}